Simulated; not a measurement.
{"formula": "Sc6Rh2Ag", "space_group": "Immm", "property": "optical response and colour of a metal", "method": {"name": "r²SCAN", "program": "dft", "known_error": "In our tests on 21 metals, its reflectance near 633 nm missed the measured one by 4 percentage points in the median, but by 19 to 28 in copper, TiN and AuAl₂, and in an earlier test by 38 in VN."}, "notes": ["The spectrum is that of independent particles, without local fields or spin–orbit coupling. The free electrons' damping isn't calculated, but taken as 0.1 eV. The transitions between bands are smeared by 0.1 eV, and their lifetimes, which would smooth peaks and dips, are left out.", "A reflectance is a flat surface's at normal incidence, and the colour is that of its mirror reflection in daylight. They and ε are means over polarisations. The film is free-standing and has that mean ε, and the sunlight is AM1.5G. The sphere is far smaller than the wavelength, and a value for a range is a mean over photon energy.", "The lowest plasmon is taken as the first energy at which ε₁ rises through zero with an ε₂ under 2, or under 5 if that zero is sharp. The strongest peak of energy loss can lie far higher. Over 8 eV ε₁ often grazes zero, so the plasmon can be many eV wide, and another zero could have counted. Its energy hasn't been tested against measurement."], "values": {"unscreened_plasma_energy_of_free_electrons_eV": 1.61, "least_unscreened_plasma_energy_over_polarisations_eV": 1.37, "polarisation_of_plasmon_and_onset": "along b", "lowest_plasmon_eV": 11.84, "interband_onset_eV": null, "reflectance_percent": {"450 nm": 47, "550 nm": 53, "633 nm": 55, "650 nm": 56}, "permittivity_at_633_nm": {"ε1": -3.3, "ε2": 17}, "interband_ε2": {"0.5 eV": 65, "0.75 eV": 50, "1 eV": 40, "1.25 eV": 34, "1.5 eV": 25, "2 eV": 17, "3 eV": 10, "5 eV": 7.4}, "plasmonic_quality_−ε1/ε2_at_633_nm": 0.19, "colour_CIELAB": {"L*": 78, "a*": 0, "b*": 6, "C*": 6}, "sunlight_absorbed_by_an_opaque_piece_percent": 43, "daylight_through_a_10_nm_film_percent": 28, "width_of_hyperbolic_range_eV": 0.0, "absorption_of_a_small_sphere_in_water_um2_per_um3": {"400 to 700 nm": 19, "700 to 1350 nm": 5.2}, "mean_interband_ε2_from_800_to_2500_nm": 41}, "structure": {"cell": {"a": 8.767, "b": 8.794, "c": 9.658}, "sites": [["Sc", "8l", 0, 0.1988, 0.1708], ["Sc", "8m", 0.3017, 0, 0.2411], ["Sc", "8n", 0.3176, 0.2832, 0], ["Rh", "4e", 0.1664, 0, 0], ["Rh", "4i", 0, 0, 0.364], ["Ag", "2b", 0, 0.5, 0.5], ["Ag", "2d", 0.5, 0, 0.5]], "relaxed_in": "r²SCAN", "starting_structure": "a calculated one from the Alexandria database"}, "ground_state": {"method": "r²SCAN", "program": "dft", "energy_above_hull_meV_per_atom": 43, "magnetic_order": "none"}, "notes_on_the_results": {"notes": ["The free electrons' plasma energy is 1.61 eV (1.4 along a, 1.8 along b and 1.6 along c). The plasmon is given for light polarised along b, where the crystal conducts best. That polarisation's ε₁ first rises through zero at 0.80 eV, but with an ε₂ of 36 that is too damped to count as a plasmon. The lowest zero that is sharp, or has little loss, is the plasmon at 11.84 eV.", "For light polarised along b, the ε₂ of the transitions between bands is already over 1 at 0.3 eV, the lowest energy that is looked at, so no onset is given. A clear window, in which it stays under 1 just above the plasmon, is looked for only where the plasmon lies under 5 eV.", "At 633 nm, by axis, ε is 0.95 + 16i along a, −2.6 + 17i along b and −8.1 + 19i along c. Depending on the polarisation, it reflects 49% along a, 54% along b and 62% along c, a contrast of 14 points by the unrounded values.", "The absorption of a small sphere of it in water has no strong, clear peak between 0.5 and 5 eV, but rises to 67 μm² per μm³ by 5 eV. The sphere's plasmon needs ε₁ near −3.5 and a small ε₂.", "From 2.73 eV to 3.79 eV, ε₁ is negative for one polarisation and positive for another, and that is the widest of several such stretches. But to count as hyperbolic it has to be larger in size than ε₂ in both, and no such range is 0.05 eV wide. Within that stretch it comes nearest at 2.93 eV, where ε is −0.77 + 11i along a, 2.3 + 10i along b and −2.2 + 9.2i along c."]}, "run_times": {"this_property": ["r²SCAN single point with independent-particle optics (18 atoms, 192 k-points, 48-point k-mesh for the optics, 307 bands, k·p interpolation between the k-points): 65 s on 16 vCPUs (Intel Xeon)."]}}